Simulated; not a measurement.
{"material": "CrP₂ on SiGe(001)", "family": "metallic compounds on silicon and germanium", "design": {"semiconductor": "SiGe", "face": "(001)", "contact": "CrP2"}, "name": "CrP₂ on SiGe(001)", "semiconductor": "SiGe", "semiconductor_face": "(001)", "contact": "CrP2", "contact_structure": "relaxed from COD 2107004", "contact_space_group": "C2/m", "spin": "none, so any magnetic order is left out", "terminating_element": null, "segregated_element": null, "method": "Periodic cells of alternating semiconductor and contact, each with two interfaces and its own orientation of the contact, which takes the strain. The learned potential PET-MAD chose each cell's endings and arrangement. Our DFT code then relaxed all but the semiconductor's middle in r²SCAN (PAW, 480 eV). A barrier joins r²SCAN's Fermi level to the bulk's HSE06 band edges through the electrostatic potential in that middle, with spin–orbit coupling in the valence edge. It and the interface energy are means of the cell's two interfaces. The interface energy is against the bulk semiconductor and the strained contact, whose strain energy is the learned potential's, at the chemical potentials given, which are in the middle of any range that is left free, and against the pure element for any added atoms. That with no reservoir has each cell at the potentials that favour it least, of those that the two crystals allow. A relaxation has settled once its forces are under 0.12 eV/Å and the next step promises under 0.03 eV, or once they are under 0.35 eV/Å and two steps have gained under 0.03 eV.", "check_against_measurements": {"summary": "This method failed its comparison with measurements on such contacts. Against published barriers of 12 compound contacts on Si and Ge, half of them sputtered nitrides and most with one reading, it was 0.30 eV off (root mean square). The difference between two contacts was 0.36 eV off, which is worse than the 0.26 eV of predicting none, and had the right sign in only 7 of 18 pairs that differ by 0.2 eV or more. Three of the nitrides, including the worst miss, had an amorphous layer at the interface, which the calculation lacks, but it fails without them too. SiGe and interface energies are unchecked. So these values are this method's, and aren't known to be a real contact's.", "properties": {}}, "notes": ["every interface is clean and at 0 K; the search lets the outer 3 to 4 Å of each crystal mix, which for a reactive metal can take up most or all of the contact, as that may be only 11 Å thick", "the search is short and can miss the lowest arrangement, and the barriers have no image lowering or band bending", "the k-mesh is shifted to leave out the zone's centre, so states at a band's very edge aren't sampled; a negative barrier means that the Fermi level lies in the band, and its size is rough", "VASP supplied the band edges' small steps from the k-mesh to the true extrema, and the spin–orbit shift", "SiGe is an ordered crystal, which stands for the alloy with equal parts"], "electron_barrier_eV": 0.56, "hole_barrier_eV": 0.47, "hse06_band_gap_eV": 1.03, "interface_energy_J_per_m2": 1.14, "interface_energy_with_no_reservoir_J_per_m2": 1.14, "values_are": "means over the cells", "cells_without_a_result": 0, "barrier_standard_error_eV": 0.1, "barrier_standard_error_is": "from the 0.14 eV by which such a contact's cells usually scatter", "chemical_potentials_against_the_elements_eV": {"Si": 0.01, "Ge": 0.01, "Cr": -0.67, "P": -0.33}, "cells": [{"contact_face": "(10-1)", "contact_strains_percent": [1.7, -2.2], "area_angstrom2": 92.2, "formula": "Cr32Ge54P64Si54", "electron_barrier_eV": 0.53, "hole_barrier_eV": 0.5, "interface_energy_J_per_m2": 1.0, "k_mesh": [4, 2, 1], "largest_force_eV_per_angstrom": 0.111, "relaxation_settled": true, "thickest_mixed_layer_angstrom": 0.0, "contact_atoms": 96, "contact_atoms_over_3.6_angstrom_from_the_semiconductors": 77, "structure_from_the_learned_potential": {"lattice_angstrom": [[7.841, 0.0, 0.0], [0.0, 11.762, 0.0], [1.269, -0.504, 39.36]], "species": ["P", "P", "P", "P", "P", "P", "P", "P", "P", "P", "P", "P", "Cr", "Cr", "Cr", "Cr", "Cr", "Cr", "Cr", "Cr", "P", "P", "P", "P", "P", "P", "P", "P", "Ge", "Ge", "Ge", "Ge", "Ge", "Ge", "Si", "Si", "Si", "Si", "Si", "Si", "Ge", "Ge", "Ge", "Ge", "Ge", "Ge", "Si", "Si", "Si", "Si", "Si", "Si", "Ge", "Ge", "Ge", "Ge", "Ge", "Ge", "Si", "Si", "Si", "Si", "Si", "Si", "Ge", "Ge", "Ge", "Ge", "Ge", "Ge", "Si", "Si", "Si", "Si", "Si", "Si", "Ge", "Ge", "Ge", "Ge", "Ge", "Ge", "Si", "Si", "Si", "Si", "Si", "Si", "Ge", "Ge", "Ge", "Ge", "Ge", "Ge", "Si", "Si", "Si", "Si", "Si", "Si", "Ge", "Ge", "Ge", "Ge", "Ge", "Ge", "Si", "Si", "Si", "Si", "Si", "Si", "Ge", "Ge", "Ge", "Ge", "Ge", "Ge", "Si", "Si", "Si", "Si", "Si", "Si", "Ge", "Ge", "Ge", "Ge", "Ge", "Ge", "Si", "Si", "Si", "Si", "Si", "Si", "P", "P", "P", "P", "P", "P", "P", "P", "Cr", "Cr", "Cr", "Cr", "Cr", "Cr", "Cr", "Cr", "P", "P", "P", "P", "P", "P", "P", "P", "P", "P", "P", "P", "P", "P", "P", "P", "Cr", "Cr", "Cr", "Cr", "Cr", "Cr", "Cr", "Cr", "P", "P", "P", "P", "P", "P", "P", "P", "P", "P", "P", "P", "P", "P", "P", "P", "Cr", "Cr", "Cr", "Cr", "Cr", "Cr", "Cr", "Cr", "P", "P", "P", "P"], "cartesian_positions_angstrom": [[2.758, 5.885, -15.507], [2.758, 11.768, -15.448], [2.755, 2.953, -15.456], [2.754, 8.819, -15.451], [0.725, 4.417, -14.88], [0.726, 7.351, -14.877], [0.738, 10.284, -14.843], [0.739, 1.485, -14.845], [5.177, 7.334, -14.044], [5.176, 4.435, -14.049], [5.187, 10.286, -14.009], [5.186, 1.488, -14.011], [6.983, 5.884, -13.938], [6.996, 11.767, -13.874], [6.991, 8.803, -13.874], [6.992, 2.969, -13.878], [1.771, 5.884, -13.416], [1.784, 11.768, -13.328], [1.779, 2.993, -13.309], [1.781, 8.778, -13.305], [3.409, 10.253, -12.636], [3.409, 1.513, -12.635], [3.424, 4.477, -12.639], [3.422, 7.285, -12.636], [0.204, 10.271, -12.353], [0.203, 1.504, -12.353], [0.193, 4.477, -12.35], [0.192, 7.292, -12.35], [3.901, 5.884, -10.694], [0.02, 5.89, -10.432], [3.918, 10.513, -10.33], [3.917, 1.256, -10.33], [0.012, 10.523, -10.078], [0.012, 1.25, -10.079], [5.817, 5.885, -9.176], [2.028, 5.886, -9.129], [5.83, 9.879, -9.019], [5.83, 1.887, -9.016], [2.021, 9.912, -8.969], [2.021, 1.857, -8.967], [5.864, 7.834, -7.723], [5.864, 3.934, -7.724], [1.986, 7.848, -7.706], [1.986, 3.922, -7.707], [5.84, 11.763, -7.528], [1.987, 11.764, -7.469], [3.928, 0.001, -6.152], [3.927, 3.923, -6.272], [3.927, 7.841, -6.271], [-0.019, 0.001, -6.195], [0.001, 3.923, -6.298], [0.0, 7.841, -6.297], [3.921, 1.96, -4.852], [3.921, 5.881, -4.852], [3.921, 9.802, -4.852], [0.0, 1.96, -4.852], [0.0, 5.881, -4.852], [0.0, 9.802, -4.852], [5.881, 9.802, -3.465], [5.881, 1.96, -3.465], [5.881, 5.881, -3.465], [1.96, 9.802, -3.465], [1.96, 1.96, -3.465], [1.96, 5.881, -3.465], [5.881, 0.0, -2.079], [5.881, 3.921, -2.079], [5.881, 7.841, -2.079], [1.96, 0.0, -2.079], [1.96, 3.921, -2.079], [1.96, 7.841, -2.079], [0.0, 7.841, -0.693], [0.0, 0.0, -0.693], [0.0, 3.921, -0.693], [3.921, 7.841, -0.693], [3.921, 0.0, -0.693], [3.921, 3.921, -0.693], [0.0, 9.802, 0.693], [0.0, 1.96, 0.693], [0.0, 5.881, 0.693], [3.921, 9.802, 0.693], [3.921, 1.96, 0.693], [3.921, 5.881, 0.693], [1.96, 5.881, 2.079], [1.96, 9.802, 2.079], [1.96, 1.96, 2.079], [5.881, 5.881, 2.079], [5.881, 9.802, 2.079], [5.881, 1.96, 2.079], [1.96, 7.841, 3.465], [1.96, 0.0, 3.465], [1.96, 3.921, 3.465], [5.881, 7.841, 3.465], [5.881, 0.0, 3.465], [5.881, 3.921, 3.465], [3.921, 3.921, 4.852], [3.921, 7.841, 4.852], [3.921, 0.0, 4.852], [7.841, 3.921, 4.852], [7.841, 7.841, 4.852], [7.841, 0.0, 4.852], [3.912, 5.901, 6.224], [3.913, 9.8, 6.268], [3.912, 1.938, 6.224], [7.851, 5.9, 6.235], [7.848, 9.8, 6.273], [7.851, 1.938, 6.235], [5.872, 5.932, 7.589], [5.873, 1.902, 7.588], [1.969, 5.923, 7.632], [1.969, 1.91, 7.632], [5.876, 9.797, 7.668], [1.963, 9.797, 7.703], [5.864, 3.915, 8.832], [1.976, 3.915, 8.915], [5.868, 11.751, 9.074], [5.868, 7.842, 9.075], [1.971, 11.754, 9.126], [1.971, 7.838, 9.127], [7.797, 3.913, 10.183], [3.964, 3.912, 10.253], [7.811, 11.763, 10.503], [7.811, 7.827, 10.504], [3.95, 11.737, 10.551], [3.949, 7.852, 10.552], [7.771, 2.072, 11.703], [7.77, 5.751, 11.702], [3.968, 5.782, 11.768], [3.97, 2.041, 11.769], [7.814, 9.794, 11.913], [4.008, 9.795, 12.028], [1.934, 2.734, 12.799], [1.934, 5.089, 12.798], [5.887, 5.098, 13.058], [5.887, 2.728, 13.06], [1.946, 9.798, 13.274], [5.984, 9.795, 13.508], [1.739, 8.344, 14.977], [1.739, 11.246, 14.978], [1.734, 5.41, 14.988], [1.733, 2.419, 14.99], [6.341, 11.226, 15.26], [6.342, 8.363, 15.261], [6.362, 5.417, 15.269], [6.36, 2.408, 15.271], [0.151, 0.931, 15.951], [0.151, 6.897, 15.949], [0.152, 3.913, 15.975], [0.17, 9.796, 16.04], [2.775, 0.954, 16.524], [2.776, 6.872, 16.521], [2.773, 3.912, 16.526], [2.784, 9.795, 16.566], [4.582, 5.389, 16.655], [4.582, 2.43, 16.658], [4.591, 8.342, 16.683], [4.591, 11.243, 16.687], [1.192, 2.434, 17.496], [1.194, 5.392, 17.493], [1.2, 11.26, 17.521], [1.201, 8.331, 17.519], [7.016, 0.965, 18.098], [7.015, 6.86, 18.093], [7.014, 3.911, 18.093], [7.014, 9.796, 18.14], [3.69, 3.911, 18.616], [3.691, 6.853, 18.622], [3.685, 9.795, 18.658], [3.689, 0.973, 18.629], [5.415, 5.384, 19.047], [5.414, 8.325, 19.067], [5.413, 11.264, 19.072], [5.416, 2.438, 19.05], [0.3, 5.385, 19.69], [0.299, 8.323, 19.714], [0.3, 11.268, 19.719], [0.3, 2.437, 19.699], [2.049, 6.855, 20.104], [2.042, 9.795, 20.133], [2.05, 0.97, 20.116], [2.048, 3.906, 20.098], [6.516, 6.853, 20.65], [6.515, 9.794, 20.672], [6.515, 0.972, 20.66], [6.518, 3.91, 20.644], [4.525, 5.381, 21.329], [4.524, 8.324, 21.352], [4.523, 11.265, 21.361], [4.525, 2.439, 21.345], [1.156, 5.381, 21.87], [1.146, 8.322, 21.901], [1.147, 11.268, 21.91], [1.146, 2.442, 21.892], [2.9, 6.855, 22.286], [2.898, 9.791, 22.312], [2.899, 0.976, 22.306], [2.899, 3.907, 22.283], [5.627, 6.853, 22.931], [5.626, 9.791, 22.957], [5.626, 0.975, 22.954], [5.627, 3.909, 22.926], [7.348, 8.322, 23.385], [7.349, 11.262, 23.395], [7.35, 2.438, 23.379], [7.35, 5.38, 23.341]]}, "structure_relaxed_in_r2scan": {"lattice_angstrom": [[7.841, 0.0, 0.0], [0.0, 11.762, 0.0], [1.327, -0.499, 39.388]], "species": ["P", "P", "P", "P", "P", "P", "P", "P", "P", "P", "P", "P", "Cr", "Cr", "Cr", "Cr", "Cr", "Cr", "Cr", "Cr", "P", "P", "P", "P", "P", "P", "P", "P", "Ge", "Ge", "Ge", "Ge", "Ge", "Ge", "Si", "Si", "Si", "Si", "Si", "Si", "Ge", "Ge", "Ge", "Ge", "Ge", "Ge", "Si", "Si", "Si", "Si", "Si", "Si", "Ge", "Ge", "Ge", "Ge", "Ge", "Ge", "Si", "Si", "Si", "Si", "Si", "Si", "Ge", "Ge", "Ge", "Ge", "Ge", "Ge", "Si", "Si", "Si", "Si", "Si", "Si", "Ge", "Ge", "Ge", "Ge", "Ge", "Ge", "Si", "Si", "Si", "Si", "Si", "Si", "Ge", "Ge", "Ge", "Ge", "Ge", "Ge", "Si", "Si", "Si", "Si", "Si", "Si", "Ge", "Ge", "Ge", "Ge", "Ge", "Ge", "Si", "Si", "Si", "Si", "Si", "Si", "Ge", "Ge", "Ge", "Ge", "Ge", "Ge", "Si", "Si", "Si", "Si", "Si", "Si", "Ge", "Ge", "Ge", "Ge", "Ge", "Ge", "Si", "Si", "Si", "Si", "Si", "Si", "P", "P", "P", "P", "P", "P", "P", "P", "Cr", "Cr", "Cr", "Cr", "Cr", "Cr", "Cr", "Cr", "P", "P", "P", "P", "P", "P", "P", "P", "P", "P", "P", "P", "P", "P", "P", "P", "Cr", "Cr", "Cr", "Cr", "Cr", "Cr", "Cr", "Cr", "P", "P", "P", "P", "P", "P", "P", "P", "P", "P", "P", "P", "P", "P", "P", "P", "Cr", "Cr", "Cr", "Cr", "Cr", "Cr", "Cr", "Cr", "P", "P", "P", "P"], "cartesian_positions_angstrom": [[2.748, 5.884, -15.5], [2.77, 11.766, -15.458], [2.764, 2.945, -15.458], [2.765, 8.823, -15.456], [0.712, 4.413, -14.892], [0.711, 7.355, -14.89], [0.708, 10.286, -14.883], [0.708, 1.483, -14.884], [5.147, 7.334, -14.053], [5.147, 4.434, -14.054], [5.15, 10.288, -14.034], [5.151, 1.481, -14.035], [6.984, 5.884, -13.93], [6.997, 11.765, -13.899], [6.983, 8.804, -13.89], [6.984, 2.963, -13.892], [1.749, 5.884, -13.386], [1.763, 11.766, -13.36], [1.756, 2.985, -13.325], [1.757, 8.783, -13.325], [3.376, 10.269, -12.635], [3.377, 1.499, -12.636], [3.388, 4.47, -12.605], [3.388, 7.298, -12.604], [0.193, 10.277, -12.35], [0.193, 1.491, -12.35], [0.161, 4.46, -12.286], [0.161, 7.307, -12.285], [3.903, 5.883, -10.705], [0.011, 5.883, -10.388], [3.92, 10.514, -10.341], [3.92, 1.251, -10.341], [0.002, 10.518, -10.07], [0.003, 1.248, -10.071], [5.811, 5.882, -9.138], [2.038, 5.882, -9.126], [5.825, 9.873, -9.012], [5.825, 1.891, -9.011], [2.021, 9.901, -8.977], [2.021, 1.864, -8.977], [5.863, 7.839, -7.708], [5.863, 3.925, -7.708], [1.994, 7.844, -7.704], [1.995, 3.92, -7.704], [5.842, 11.763, -7.523], [1.996, 11.763, -7.478], [3.93, 0.0, -6.144], [3.927, 3.919, -6.266], [3.927, 7.843, -6.266], [-0.01, 0.0, -6.193], [0.006, 3.92, -6.297], [0.006, 7.842, -6.297], [3.921, 1.96, -4.852], [3.921, 5.881, -4.852], [3.921, 9.802, -4.852], [0.0, 1.96, -4.852], [0.0, 5.881, -4.852], [0.0, 9.802, -4.852], [5.881, 9.802, -3.465], [5.881, 1.96, -3.465], [5.881, 5.881, -3.465], [1.96, 9.802, -3.465], [1.96, 1.96, -3.465], [1.96, 5.881, -3.465], [5.881, 0.0, -2.079], [5.881, 3.921, -2.079], [5.881, 7.841, -2.079], [1.96, 0.0, -2.079], [1.96, 3.921, -2.079], [1.96, 7.841, -2.079], [0.0, 7.841, -0.693], [0.0, 0.0, -0.693], [0.0, 3.921, -0.693], [3.921, 7.841, -0.693], [3.921, 0.0, -0.693], [3.921, 3.921, -0.693], [0.0, 9.802, 0.693], [0.0, 1.96, 0.693], [0.0, 5.881, 0.693], [3.921, 9.802, 0.693], [3.921, 1.96, 0.693], [3.921, 5.881, 0.693], [1.96, 5.881, 2.079], [1.96, 9.802, 2.079], [1.96, 1.96, 2.079], [5.881, 5.881, 2.079], [5.881, 9.802, 2.079], [5.881, 1.96, 2.079], [1.96, 7.841, 3.465], [1.96, 0.0, 3.465], [1.96, 3.921, 3.465], [5.881, 7.841, 3.465], [5.881, 0.0, 3.465], [5.881, 3.921, 3.465], [3.921, 3.921, 4.852], [3.921, 7.841, 4.852], [3.921, 0.0, 4.852], [7.841, 3.921, 4.852], [7.841, 7.841, 4.852], [7.841, 0.0, 4.852], [3.906, 5.899, 6.223], [3.911, 9.801, 6.264], [3.906, 1.941, 6.224], [7.847, 5.898, 6.234], [7.845, 9.801, 6.266], [7.847, 1.942, 6.234], [5.868, 5.922, 7.583], [5.868, 1.915, 7.583], [1.964, 5.915, 7.632], [1.963, 1.922, 7.632], [5.875, 9.799, 7.655], [1.958, 9.8, 7.693], [5.854, 3.918, 8.847], [1.971, 3.918, 8.939], [5.865, 11.76, 9.049], [5.865, 7.838, 9.049], [1.962, 11.758, 9.112], [1.962, 7.84, 9.112], [7.785, 3.918, 10.203], [3.961, 3.917, 10.272], [7.798, 11.764, 10.478], [7.799, 7.832, 10.478], [3.948, 11.743, 10.509], [3.948, 7.853, 10.51], [7.766, 2.062, 11.716], [7.766, 5.772, 11.718], [3.972, 5.808, 11.773], [3.972, 2.026, 11.772], [7.784, 9.798, 11.887], [4.015, 9.798, 11.967], [1.942, 2.729, 12.79], [1.942, 5.103, 12.79], [5.878, 5.103, 13.067], [5.878, 2.728, 13.066], [1.946, 9.798, 13.193], [5.967, 9.798, 13.5], [1.74, 8.347, 14.918], [1.74, 11.247, 14.92], [1.712, 5.388, 14.988], [1.711, 2.441, 14.989], [6.348, 11.233, 15.244], [6.349, 8.36, 15.242], [6.367, 5.403, 15.276], [6.367, 2.427, 15.276], [0.151, 0.937, 15.966], [0.151, 6.894, 15.964], [0.147, 3.914, 16.002], [0.169, 9.796, 16.009], [2.761, 0.959, 16.54], [2.762, 6.871, 16.537], [2.751, 3.915, 16.552], [2.767, 9.796, 16.566], [4.595, 5.389, 16.684], [4.595, 2.44, 16.686], [4.596, 8.338, 16.704], [4.596, 11.255, 16.706], [1.194, 2.436, 17.533], [1.195, 5.393, 17.532], [1.19, 11.268, 17.533], [1.19, 8.324, 17.531], [6.981, 0.973, 18.103], [6.98, 6.857, 18.1], [6.977, 3.914, 18.107], [6.996, 9.797, 18.14], [3.68, 3.914, 18.622], [3.682, 6.851, 18.622], [3.684, 9.796, 18.647], [3.68, 0.979, 18.626], [5.411, 5.387, 19.05], [5.411, 8.324, 19.066], [5.41, 11.268, 19.068], [5.411, 2.442, 19.054], [0.298, 5.388, 19.717], [0.298, 8.325, 19.726], [0.299, 11.267, 19.728], [0.299, 2.441, 19.722], [2.062, 6.856, 20.121], [2.057, 9.797, 20.138], [2.062, 0.973, 20.129], [2.058, 3.914, 20.12], [6.534, 6.856, 20.673], [6.537, 9.797, 20.685], [6.534, 0.974, 20.678], [6.536, 3.913, 20.671], [4.533, 5.385, 21.346], [4.536, 8.326, 21.359], [4.533, 11.268, 21.363], [4.536, 2.442, 21.356], [1.171, 5.384, 21.893], [1.167, 8.326, 21.91], [1.169, 11.266, 21.914], [1.167, 2.444, 21.905], [2.931, 6.857, 22.302], [2.931, 9.793, 22.315], [2.931, 0.977, 22.312], [2.93, 3.912, 22.302], [5.66, 6.858, 22.966], [5.661, 9.794, 22.984], [5.661, 0.977, 22.982], [5.66, 3.911, 22.966], [7.389, 8.33, 23.412], [7.392, 11.266, 23.416], [7.391, 2.439, 23.409], [7.384, 5.384, 23.384]]}}, {"contact_face": "(001)", "contact_strains_percent": [4.3, -3.6], "area_angstrom2": 61.5, "formula": "Cr20Ge36P40Si36", "electron_barrier_eV": 0.6, "hole_barrier_eV": 0.44, "interface_energy_J_per_m2": 1.27, "rough_electron_barriers_at_the_semiconductors_upper_and_lower_faces_from_the_field_in_its_middle_eV": [0.54, 0.66], "k_mesh": [4, 4, 1], "largest_force_eV_per_angstrom": 0.108, "relaxation_settled": true, "thickest_mixed_layer_angstrom": 0.0, "contact_atoms": 60, "contact_atoms_over_3.6_angstrom_from_the_semiconductors": 50, "structure_from_the_learned_potential": {"lattice_angstrom": [[-7.841, 0.0, 0.0], [-3.921, -7.841, 0.0], [1.738, 1.151, 38.427]], "species": ["P", "P", "P", "P", "P", "Cr", "Cr", "Cr", "Cr", "Cr", "P", "P", "P", "P", "P", "Si", "Si", "Si", "Si", "Ge", "Ge", "Ge", "Ge", "Si", "Si", "Si", "Si", "Ge", "Ge", "Ge", "Ge", "Si", "Si", "Si", "Si", "Ge", "Ge", "Ge", "Ge", "Si", "Si", "Si", "Si", "Ge", "Ge", "Ge", "Ge", "Si", "Si", "Si", "Si", "Ge", "Ge", "Ge", "Ge", "Si", "Si", "Si", "Si", "Ge", "Ge", "Ge", "Ge", "Si", "Si", "Si", "Si", "Ge", "Ge", "Ge", "Ge", "Si", "Si", "Si", "Si", "Ge", "Ge", "Ge", "Ge", "Si", "Si", "Si", "Si", "Ge", "Ge", "Ge", "Ge", "P", "P", "P", "P", "P", "Cr", "Cr", "Cr", "Cr", "Cr", "P", "P", "P", "P", "P", "P", "P", "P", "P", "P", "Cr", "Cr", "Cr", "Cr", "Cr", "P", "P", "P", "P", "P", "P", "P", "P", "P", "P", "Cr", "Cr", "Cr", "Cr", "Cr", "P", "P", "P", "P", "P"], "cartesian_positions_angstrom": [[-7.938, -7.498, -15.513], [-7.938, -4.238, -15.509], [-3.99, -2.756, -15.414], [-7.91, -1.138, -15.414], [-3.982, -5.869, -15.367], [-5.729, -4.355, -15.044], [-5.73, -7.381, -15.044], [-5.661, -1.223, -14.886], [-1.74, -2.668, -14.882], [-9.512, -5.868, -14.788], [-7.14, -5.869, -13.832], [-9.806, -4.101, -13.077], [-9.806, -7.635, -13.076], [-1.921, -0.642, -13.063], [-5.842, -3.26, -13.058], [-7.813, -3.898, -11.836], [-3.891, -0.008, -11.837], [-7.852, -0.072, -11.828], [-3.931, -3.835, -11.828], [-4.002, -5.875, -10.503], [-7.787, -5.875, -10.433], [-7.832, -1.979, -10.373], [-3.913, -1.929, -10.376], [-9.823, -5.877, -9.119], [-5.877, -5.876, -9.007], [-1.954, -1.938, -9.006], [-5.874, -1.973, -9.005], [-9.808, -7.818, -7.662], [-9.808, -3.935, -7.663], [-5.876, -3.922, -7.609], [-5.876, -7.831, -7.609], [-3.91, -7.835, -6.24], [-7.854, -7.833, -6.248], [-7.854, -3.926, -6.248], [-3.909, -3.924, -6.24], [-3.921, -5.881, -4.852], [-7.841, -5.881, -4.852], [-7.841, -1.96, -4.852], [-3.921, -1.96, -4.852], [-5.881, -1.96, -3.465], [-1.96, -1.96, -3.465], [-5.881, -5.881, -3.465], [-9.802, -5.881, -3.465], [-9.802, -7.841, -2.079], [-5.881, -7.841, -2.079], [-5.881, -3.921, -2.079], [-1.96, -3.921, -2.079], [-3.921, -3.921, -0.693], [-7.841, -3.921, -0.693], [0.0, 0.0, -0.693], [-3.921, 0.0, -0.693], [-3.921, -1.96, 0.693], [-7.841, -1.96, 0.693], [-3.921, -5.881, 0.693], [-7.841, -5.881, 0.693], [-9.802, -5.881, 2.079], [-5.881, -5.881, 2.079], [-5.881, -1.96, 2.079], [-1.96, -1.96, 2.079], [-1.96, -3.921, 3.465], [-5.881, -3.921, 3.465], [-9.802, -7.841, 3.465], [-5.881, -7.841, 3.465], [-7.841, -7.841, 4.852], [-3.921, -7.841, 4.852], [-3.921, -3.921, 4.852], [-7.841, -3.921, 4.852], [-7.853, -5.888, 6.24], [-3.907, -5.891, 6.246], [-3.932, -1.956, 6.241], [-7.828, -1.953, 6.246], [-1.964, -1.955, 7.607], [-5.884, -5.895, 7.606], [-9.797, -5.91, 7.666], [-5.877, -1.939, 7.667], [-5.888, -3.947, 8.991], [-1.966, -3.906, 8.992], [-1.961, -0.005, 9.008], [-5.866, -0.005, 9.132], [-3.93, -3.931, 10.366], [-7.85, -3.926, 10.368], [-0.063, -0.006, 10.46], [-3.838, -0.006, 10.506], [-7.87, -2.013, 11.813], [-3.95, -5.841, 11.815], [-3.908, -2.036, 11.826], [-7.83, -5.822, 11.83], [-1.996, -2.676, 13.17], [-5.916, -5.178, 13.173], [-5.883, -1.77, 13.175], [-9.806, -6.091, 13.177], [-0.735, -0.012, 13.918], [-6.184, -0.01, 14.849], [-6.105, -3.214, 14.95], [-10.027, -4.657, 14.956], [-6.038, -6.33, 15.105], [-2.118, -1.536, 15.108], [-3.865, -0.01, 15.432], [-3.858, -3.127, 15.482], [-7.78, -4.738, 15.485], [-7.749, -1.643, 15.579], [-3.83, -6.224, 15.583], [-1.632, -0.013, 16.87], [-5.535, -1.584, 16.721], [-1.607, -3.158, 16.76], [-5.527, -4.711, 16.76], [-9.454, -6.285, 16.723], [-7.22, -0.01, 17.433], [-3.331, -1.578, 17.441], [-7.22, -3.168, 17.452], [-3.3, -4.697, 17.458], [-7.249, -6.29, 17.442], [-3.98, -0.015, 19.024], [-7.883, -1.587, 19.024], [-3.964, -3.142, 19.034], [-7.879, -4.722, 19.034], [-3.959, -6.271, 19.031], [-6.076, -0.005, 19.464], [-2.149, -1.586, 19.467], [-6.072, -3.14, 19.476], [-9.975, -4.713, 19.477], [-6.075, -6.298, 19.471], [-2.816, -0.034, 21.041], [-6.737, -1.559, 21.046], [-2.784, -3.152, 21.059], [-6.739, -4.719, 21.066], [-10.627, -6.28, 21.056], [-0.586, -0.02, 21.74], [-4.507, -1.57, 21.742], [-8.419, -3.146, 21.781], [-4.485, -4.716, 21.63], [-8.421, -6.286, 21.782]]}, "structure_relaxed_in_r2scan": {"lattice_angstrom": [[-7.841, 0.0, 0.0], [-3.921, -7.841, 0.0], [1.81, 1.133, 38.419]], "species": ["P", "P", "P", "P", "P", "Cr", "Cr", "Cr", "Cr", "Cr", "P", "P", "P", "P", "P", "Si", "Si", "Si", "Si", "Ge", "Ge", "Ge", "Ge", "Si", "Si", "Si", "Si", "Ge", "Ge", "Ge", "Ge", "Si", "Si", "Si", "Si", "Ge", "Ge", "Ge", "Ge", "Si", "Si", "Si", "Si", "Ge", "Ge", "Ge", "Ge", "Si", "Si", "Si", "Si", "Ge", "Ge", "Ge", "Ge", "Si", "Si", "Si", "Si", "Ge", "Ge", "Ge", "Ge", "Si", "Si", "Si", "Si", "Ge", "Ge", "Ge", "Ge", "Si", "Si", "Si", "Si", "Ge", "Ge", "Ge", "Ge", "Si", "Si", "Si", "Si", "Ge", "Ge", "Ge", "Ge", "P", "P", "P", "P", "P", "Cr", "Cr", "Cr", "Cr", "Cr", "P", "P", "P", "P", "P", "P", "P", "P", "P", "P", "Cr", "Cr", "Cr", "Cr", "Cr", "P", "P", "P", "P", "P", "P", "P", "P", "P", "P", "Cr", "Cr", "Cr", "Cr", "Cr", "P", "P", "P", "P", "P"], "cartesian_positions_angstrom": [[-8.029, -7.45, -15.507], [-8.03, -4.254, -15.519], [-4.077, -2.734, -15.438], [-8.002, -1.131, -15.434], [-4.065, -5.858, -15.414], [-5.81, -4.339, -15.093], [-5.815, -7.356, -15.066], [-5.718, -1.175, -14.909], [-1.8, -2.695, -14.9], [-9.614, -5.852, -14.828], [-7.245, -5.832, -13.867], [-9.781, -4.113, -13.076], [-9.79, -7.615, -13.078], [-1.877, -0.534, -13.031], [-5.769, -3.369, -13.036], [-7.75, -3.967, -11.845], [-3.852, 0.02, -11.822], [-7.807, -0.072, -11.797], [-3.872, -3.846, -11.795], [-3.972, -5.882, -10.469], [-7.785, -5.884, -10.39], [-7.811, -2.017, -10.398], [-3.894, -1.921, -10.378], [-9.81, -5.882, -9.076], [-5.858, -5.881, -8.985], [-1.93, -1.932, -9.009], [-5.861, -1.99, -9.007], [-9.803, -7.838, -7.655], [-9.802, -3.924, -7.656], [-5.863, -3.923, -7.604], [-5.862, -7.839, -7.605], [-3.903, -7.84, -6.235], [-7.844, -7.837, -6.248], [-7.844, -3.925, -6.247], [-3.903, -3.922, -6.235], [-3.921, -5.881, -4.852], [-7.841, -5.881, -4.852], [-7.841, -1.96, -4.852], [-3.921, -1.96, -4.852], [-5.881, -1.96, -3.465], [-1.96, -1.96, -3.465], [-5.881, -5.881, -3.465], [-9.802, -5.881, -3.465], [-9.802, -7.841, -2.079], [-5.881, -7.841, -2.079], [-5.881, -3.921, -2.079], [-1.96, -3.921, -2.079], [-3.921, -3.921, -0.693], [-7.841, -3.921, -0.693], [0.0, 0.0, -0.693], [-3.921, 0.0, -0.693], [-3.921, -1.96, 0.693], [-7.841, -1.96, 0.693], [-3.921, -5.881, 0.693], [-7.841, -5.881, 0.693], [-9.802, -5.881, 2.079], [-5.881, -5.881, 2.079], [-5.881, -1.96, 2.079], [-1.96, -1.96, 2.079], [-1.96, -3.921, 3.465], [-5.881, -3.921, 3.465], [-9.802, -7.841, 3.465], [-5.881, -7.841, 3.465], [-7.841, -7.841, 4.852], [-3.921, -7.841, 4.852], [-3.921, -3.921, 4.852], [-7.841, -3.921, 4.852], [-7.862, -5.885, 6.238], [-3.918, -5.887, 6.246], [-3.942, -1.956, 6.238], [-7.839, -1.954, 6.246], [-1.977, -1.953, 7.604], [-5.898, -5.89, 7.604], [-9.806, -5.894, 7.658], [-5.886, -1.948, 7.66], [-5.908, -3.949, 8.995], [-1.986, -3.894, 8.994], [-1.981, -0.0, 8.995], [-5.886, 0.001, 9.102], [-3.949, -3.938, 10.368], [-7.872, -3.902, 10.373], [-0.072, -0.0, 10.433], [-3.867, 0.0, 10.476], [-7.93, -1.976, 11.818], [-3.998, -5.862, 11.814], [-3.968, -2.026, 11.802], [-7.882, -5.816, 11.805], [-2.07, -2.579, 13.151], [-5.977, -5.27, 13.148], [-5.919, -1.756, 13.163], [-9.834, -6.106, 13.168], [-0.691, -0.022, 13.941], [-6.119, -0.018, 14.886], [-6.087, -3.177, 14.962], [-10.009, -4.683, 14.966], [-5.997, -6.346, 15.146], [-2.08, -1.529, 15.163], [-3.833, -0.01, 15.507], [-3.818, -3.135, 15.498], [-7.736, -4.73, 15.494], [-7.703, -1.612, 15.578], [-3.781, -6.257, 15.565], [-1.605, -0.012, 16.898], [-5.533, -1.586, 16.755], [-1.585, -3.152, 16.756], [-5.511, -4.722, 16.751], [-9.453, -6.282, 16.757], [-7.191, -0.014, 17.41], [-3.321, -1.544, 17.43], [-7.189, -3.158, 17.427], [-3.268, -4.707, 17.426], [-7.237, -6.327, 17.43], [-3.969, -0.012, 19.034], [-7.866, -1.595, 19.02], [-3.929, -3.146, 19.006], [-7.845, -4.727, 19.009], [-3.931, -6.271, 19.017], [-6.084, -0.006, 19.479], [-2.158, -1.585, 19.485], [-6.062, -3.137, 19.468], [-9.959, -4.719, 19.457], [-6.074, -6.302, 19.47], [-2.816, -0.022, 21.059], [-6.738, -1.574, 21.059], [-2.768, -3.184, 21.06], [-6.735, -4.72, 21.074], [-10.615, -6.25, 21.059], [-0.572, -0.007, 21.742], [-4.499, -1.578, 21.735], [-8.396, -3.147, 21.74], [-4.479, -4.723, 21.592], [-8.398, -6.291, 21.737]]}}], "run_times": ["structure search with the learned potential PET-MAD, 4 runs (131 to 204 atoms): 660 to 1,383 s each on 16 vCPUs (AMD EPYC).", "r²SCAN relaxation in our DFT code, 2 runs (132 to 204 atoms): 94 to 280 s each on 16 vCPUs (AMD EPYC).", "r²SCAN single point in our DFT code (204 atoms): 1,053 s on 16 vCPUs (AMD EPYC).", "r²SCAN single point in our DFT code (132 atoms): 93 s on 16 vCPUs (AMD EPYC)."]}